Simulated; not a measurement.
{"series": "CH3N(CH3)CH2CHCH2*, on the clean faces of conductors", "what_changes": "the face", "about": "These values are gathered from the members' own records, and the series may have further members that aren't given here. A pair of members is compared in the methods that have both. The methods disagree on it if two put it in opposite orders, each by more than any stated margin, and it's otherwise too close to tell if one is within that margin. Signs are counted likewise. A percentage is null where the mean size is within the margin. Agreement between methods doesn't show that they're right.", "quantities": [{"quantity": "the energy of CH3N(CH3)CH2CHCH2(g) → CH3N(CH3)CH2CHCH2*, in eV", "methods_and_checks": ["Plane-wave PAW DFT. rev-vdW-DF2 made the structures and vibrations, from starts that learned potentials proposed, and r²SCAN+rVV10, optB88-vdW and RPBE are single points on those structures. optB88-vdW is close kin to rev-vdW-DF2, so their agreement shows little, and RPBE has no dispersion, so it binds large fragments too weakly. A star marks what is adsorbed. Each fragment is alone in its cell on a clean face, where a film that grows is crowded and rough. Energies are electronic, with no zero-point energy unless they say so. Against 9 binding energies of H, O and small molecules on Ru, Rh and Ir, derived from measurements, the mean absolute error was 0.33 eV (29% of the mean size) in rev-vdW-DF2, 0.49 (43%) in r²SCAN+rVV10, 0.33 (29%) in optB88-vdW and 0.29 (25%) in RPBE. In rev-vdW-DF2, all of them were too strong. RPBE's error is mostly that of NH₃ and two alkanes, which it binds too weakly or not at all. In rev-vdW-DF2, 7 differences between them of over 0.2 eV (0.61 on average) were 25% off, and 100% had the right sign. So rev-vdW-DF2 missed our pass mark (0.2 eV and 25%, with differences under 50% off and 85% right in sign). Trends between faces are barely tested. No measured case had a halogen, a precursor or a large ligand, or was on Mo or a compound."], "members": [{"member": "NiSi(010)", "rev-vdW-DF2": -2.88, "r²SCAN+rVV10": -3.4, "optB88-vdW": -2.85, "RPBE": -1.24}, {"member": "NiSi(111)", "rev-vdW-DF2": -2.39, "r²SCAN+rVV10": -2.73, "optB88-vdW": -2.4, "RPBE": -0.87}, {"member": "Ni₂Al₃(10-11)", "rev-vdW-DF2": -2.63, "r²SCAN+rVV10": -2.83, "optB88-vdW": -2.7, "RPBE": -1.37}, {"member": "θ-CuAl₂(001)", "rev-vdW-DF2": -1.93, "r²SCAN+rVV10": -2.05, "optB88-vdW": -2.04, "RPBE": -0.76}, {"member": "θ-CuAl₂(101)", "rev-vdW-DF2": -1.49, "r²SCAN+rVV10": -1.89, "optB88-vdW": -1.5, "RPBE": -0.18}], "agreement": {"margin": 0.05, "all methods but RPBE": {"on_each_member's_sign": {"agree": 5, "disagree": 0}, "on_each_pair's_order": {"agree": 10, "disagree": 0}}, "all methods": {"on_each_member's_sign": {"agree": 5, "disagree": 0}, "on_each_pair's_order": {"agree": 9, "disagree": 1}}, "r²SCAN+rVV10 against rev-vdW-DF2": {"on_each_member's_sign": {"agree": 5, "disagree": 0}, "on_each_pair's_order": {"agree": 10, "disagree": 0}, "mean_difference": -0.316, "mean_absolute_difference_as_percent_of_the_mean_size": 14.0, "mean_absolute_difference_in_changes_between_members_as_percent_of_their_mean_size": 28.7}, "optB88-vdW against rev-vdW-DF2": {"on_each_member's_sign": {"agree": 5, "disagree": 0}, "on_each_pair's_order": {"agree": 10, "disagree": 0}, "mean_difference": -0.034, "mean_absolute_difference_as_percent_of_the_mean_size": 2.0, "mean_absolute_difference_in_changes_between_members_as_percent_of_their_mean_size": 9.8}, "RPBE against rev-vdW-DF2": {"on_each_member's_sign": {"agree": 5, "disagree": 0}, "on_each_pair's_order": {"agree": 9, "disagree": 1}, "mean_difference": 1.38, "mean_absolute_difference_as_percent_of_the_mean_size": 61.0, "mean_absolute_difference_in_changes_between_members_as_percent_of_their_mean_size": 34.5}}}]}